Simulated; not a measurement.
{"formula": "Cs3K2UO6", "space_group": "C2/m", "property": "magnetic ground state among collinear orders", "method": {"name": "r²SCAN", "program": "dft", "known_error": "On oxides and halides that come out as metals without a U in our tests, it told rightly whether a magnet has a net moment or is an antiferromagnet in 25 of 44, and gave moments to 32 of 38 that have no magnetic order. Its competing phases and elements may have used any of our builds. Put on one zero, their energies agreed within 0.13 meV per atom in nine of ten, but about one magnetic run in fifty ended in another state."}, "notes": ["The moments are spins alone, and a site's is that within a sphere whose radius is about 0.4 of its atom's shortest bond.", "A label such as O1 counts that element's sites, in the structure's order.", "The values with spin–orbit coupling rest on a further run, with no atom moved and the spins started along c. All the others leave it out.", "Without a U, r²SCAN can turn an insulating oxide or halide with moments into a metal.", "r²SCAN can give a metal moments that are too large, or that the real one lacks, and can choose the wrong order."], "caution": "Some of these results are doubtful; see the notes after them.", "values": {"magnetic_order": "ferromagnetic", "kind_of_order_is_decided_in_this_method": false, "net_moment_μB_per_formula_unit": 1.0, "magnetisation_T": 0.046, "site_moments_μB": {"U": 0.05, "O1": 0.14, "O2": 0.14}, "spin_polarisation_at_fermi_level_percent": -99, "whole_band_gap_of_the_insulating_spin_eV": 2.65, "with_spin_orbit": {"net_spin_moment_μB_per_formula_unit": 0.83}, "without_it_on_the_same_k_points": {"net_spin_moment_μB_per_formula_unit": 1.0}, "list_of_orders": [{"order": "parallel spins", "energy_meV_per_magnetic_atom": 0}, {"order": "no moments", "energy_meV_per_magnetic_atom": 13.6}]}, "structure": {"cell": {"a": 6.739, "b": 11.518, "c": 6.876, "beta": 107.43}, "sites": [["Cs", "2a", 0, 0, 0], ["Cs", "4g", 0, 0.326, 0], ["K", "4h", 0, 0.1655, 0.5], ["U", "2d", 0, 0.5, 0.5], ["O", "4i", 0.3051, 0, 0.6847], ["O", "8j", 0.1899, 0.375, 0.6779]], "relaxed_in": "r²SCAN", "starting_structure": "a calculated one from the Alexandria database"}, "ground_state": {"method": "r²SCAN", "program": "dft", "energy_above_hull_meV_per_atom": 59}, "notes_on_the_results": {"notes": ["By their coarse meshes of k-points, the list's energies can be several meV off.", "The polarisation is averaged over about 0.1 eV, and is negative since it favours the minority spin.", "The magnetic order is undecided, since a rougher run with opposed spins, which are slight within the atomic spheres, ended near or below parallel spins and wasn't followed up. The values are for the lowest of the other states.", "No state is clearly lower than this one, of those found from seven collinear starts. The list's distances and energies, per O, are from rougher runs with fewer k-points, on the structure relaxed from parallel spins. With the two compared states relaxed and with the full k-points, the best other state lies 11.2 meV per O higher. One rougher run, whose opposed spins are slight within the atomic spheres, ended 0.4 meV per O above parallel spins, and isn't counted among the other states. So parallel spins may lead by less or not at all.", "The ground state's Fermi level lies about 0.3 eV below a gap of about 2.2 eV, with 1 hole between them for every 12 atoms. It is a half-metal, with its gap in the majority spin.", "Spin–orbit coupling takes the ground state's density of states at the Fermi level from 0.30 to 0.47 per eV per atom."]}}